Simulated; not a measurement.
{"film": "amorphous In–Ga–Zn oxide (In:Ga:Zn = 4:1:1)", "defect": "one added H", "method": "Plane-wave PAW DFT in VASP 6.6.1, with the potentials In_d, Ga_d_GW, Zn, O and H, at 450 eV, in a periodic amorphous cell of about 72 metal atoms, made self-consistent at the one k-point (¼, ¼, ¼). Each run begins with a rough one in PBEsol, which in a charged cell gives a BRMIX warning, as it starts from neutral atoms. Every run is a single point at a structure that r²SCAN relaxed in our DFT code, in a cell that a learned potential had quenched. A defect's structure is a minimum from a search about one site. It needn't be the lowest there, nor its charge the stable one. The cell has one defect for about 100 O, and a uniform background cancels any charge. Its O are matched to the perfect film's by the least movement, which also names any vacant site, and a distance from the defect is from the nearest of that site and its H. r²SCAN and LAK are meta-GGAs, and HSE06 is a screened hybrid. A quadrupole coupling, as NMR sees it, is C_Q = eQV_zz/h, where V_zz is the largest principal value in size of the electric field gradient at the nucleus, with the atoms at rest and no spin. η is that tensor's asymmetry, from 0 to 1, and near 1 the sign of C_Q means little. Q is 2.85783 for ²H, −25.58 for ¹⁷O, 772 for ¹¹⁵In, 107 for ⁷¹Ga and 122 for ⁶⁷Zn, in mb (Pyykkö, Mol. Phys. 116, 1328, 2018), the last good to 8%. The cores are frozen, so their polarisation is left out. The atoms described are any H, any hydroxyl's O, the nearest metal to any H on metal and, where electrons are trapped, the nearby metal or pair of metals whose spheres gain most s electrons in r²SCAN. Beside an H, those must also match the metals that hold the electrons in our DFT code. If that leaves no O or no metal, the most changed one is added, which is that within 4 Å whose 1s level the defect moves most, up or down. In, Ga and Zn count as bonded to O within 2.65, 2.35 and 2.5 Å, and to H within 2.45, 2.2 and 2.25, and H to O within 1.3.", "film's_making": "The film is modelled by 7 cubic, periodic and stoichiometric cells of 174 atoms, with no surface and no hydrogen of their own. A learned potential cooled each from a melt, at 10 K/ps from 1,900 to 700 K, at no pressure. 1 more of this film's cells was dropped for beginning to crystallise. r²SCAN relaxed the cells to zero pressure, though a cube keeps a shear stress of about 1 GPa, and aged them: it put a vacancy (neutral, and +2) or a proton at each O, or a hydride beside each metal atom, relaxed, undid that and relaxed again, and kept any form that was over 0.04 eV lower with no O–O or metal–metal bond. A wider search can still find lower ones. A sputtered or ALD film isn't made so, and its structure may differ.", "known_errors": "Against PySCF's r²SCAN with all electrons in 11 small molecules, the gradients at In, Ga and Zn were on average 10 to 12% too small with the usual potentials, and 2 to 4% with semicore ones, which free the next s and p shells. With either they were about 4% too small at O, and 3% too large at H. In four cells of amorphous InGaZnO₄, semicore potentials raised In's by 10%, Ga's by 9% and Zn's by 4%. No value here is corrected for that. In five defects' cells with the usual potentials, a cutoff of 600 eV or four k-points moved an element's in r²SCAN by under 1% on average. No larger cell was tried, and no second code has repeated a film.", "lab_check": "Against seven measured couplings of Zn, Ga and O in crystalline oxides and hydroxides, r²SCAN's median miss was 20%, which misses our bar of 15%, LAK's 20% and HSE06's 18%. r²SCAN's were 20 to 26% too small at three Ga, 43% at the one Zn, and up to 17% too large at three O. With semicore potentials, which we tried afterwards, its median miss was 18%. We found none at In or H, or in a film.", "series": "Quadrupole couplings: added H atoms in amorphous In–Ga–Zn oxide (In:Ga:Zn = 4:1:1)", "cell": {"name": "cell 1, site 126", "atoms_with_no_defect": "In48 Ga12 Zn12 O102", "side_Å": 13.16, "film's_density_g/cm³": 6.37}, "charge": "+1", "hydrogen_is": "a hydroxyl", "atoms_within_4_Å_of_the_defect_or_described_below,_by_their_numbers_in_this_cell,_xyz_in_Å": "H 174: 0.00 0.00 0.00; O 101: 0.71 -0.40 -0.54; O 142: -1.84 0.04 -0.29; In 31: -0.87 -1.04 -1.80; O 84: -0.20 -1.50 1.87; O 104: 1.68 1.12 1.49; In 27: 2.08 1.19 -0.90; Zn 63: 0.02 1.97 1.66; In 21: 1.84 -1.14 1.43; In 10: -2.05 -0.49 1.79; O 126: 0.73 2.71 -1.65; O 108: -1.61 1.38 2.64; O 86: -0.66 -3.06 -1.28; O 150: 3.38 -0.44 0.02; O 77: -0.26 0.21 -3.51; O 158: -1.00 3.31 0.78; Ga 55: -3.30 1.13 -0.87; Ga 59: -0.87 3.36 -1.01; O 113: -2.09 2.29 -1.92; O 112: 2.08 -3.24 0.79; O 109: 2.60 0.73 -2.90; O 155: 2.29 -2.38 -2.24", "nuclei": [{"nucleus": "²H of atom 174", "is": "a hydroxyl's H", "neighbours_(and_how_many_O_each_metal_has)": "nearest O at 0.978 and 1.87 Å; its O has In at 2.12 Å (6 O), In at 2.12 Å (5 O), In at 2.38 Å (6 O)", "C_Q_MHz": {"r²SCAN": 0.255, "LAK": 0.255, "HSE06": 0.258}, "η": {"r²SCAN": 0.07, "LAK": 0.07, "HSE06": 0.07}}, {"nucleus": "¹⁷O of atom 101", "is": "a hydroxyl's O", "neighbours_(and_how_many_O_each_metal_has)": "In at 2.12 Å (6 O), In at 2.12 Å (5 O), In at 2.38 Å (6 O); H at 0.978 Å", "from_the_defect_Å": 0.98, "in_the_perfect_film": "In at 2.02 Å (5 O), In at 2.06 Å (6 O), In at 2.20 Å (6 O)", "moved_from_there_Å": 0.37, "in_the_perfect_film_in_r²SCAN": {"C_Q_MHz": 5.53, "η": 0.18}, "C_Q_MHz": {"r²SCAN": -4.89, "LAK": -5.34, "HSE06": -4.85}, "η": {"r²SCAN": 0.45, "LAK": 0.36, "HSE06": 0.5}}, {"nucleus": "¹¹⁵In of atom 21", "is": "the most changed metal within 4 Å", "neighbours": "O at 2.11, 2.11, 2.20, 2.21, 2.27 and 2.38 Å; nearest metal In at 3.30 Å", "from_the_defect_Å": 2.59, "in_the_perfect_film": "O at 2.11, 2.14, 2.20, 2.23, 2.23 and 2.24 Å; nearest metal In at 3.16 Å", "moved_from_there_Å": 0.11, "in_the_perfect_film_in_r²SCAN": {"C_Q_MHz": 126, "η": 0.34}, "C_Q_MHz": {"r²SCAN": 112, "LAK": 111, "HSE06": 118}, "η": {"r²SCAN": 0.56, "LAK": 0.58, "HSE06": 0.53}}], "other_atoms_within_4_Å": {"columns": "the atom (and its neighbours), its distance from the defect in Å, C_Q in MHz in the perfect film in r²SCAN, the same here in r²SCAN, LAK and HSE06, and η here in r²SCAN", "rows": ["O 142 (In2Ga) 1.87 4.54 4.39 4.03 4.65 0.34", "In 31 (5 O) 2.26 -242 -192 -188 -202 0.94", "O 84 (In3) 2.41 5.06 5.35 4.85 5.71 0.29", "O 104 (In3Zn) 2.51 2.59 2.34 2.18 2.45 0.82", "In 27 (6 O) 2.56 -244 -155 -153 -160 0.63", "Zn 63 (4 O) 2.58 -31.0 -27.8 -28.1 -29.6 0.61", "In 10 (5 O) 2.76 -153 -162 -159 -171 0.47", "O 126 (InGaZn2) 3.25 3.65 3.74 3.48 3.91 0.57", "O 108 (In3Zn) 3.38 -2.12 -2.21 -2.04 -2.39 0.63", "O 86 (In3Zn) 3.38 -2.07 -1.54 -1.42 -1.64 0.49", "O 150 (In4) 3.41 2.61 2.17 2.03 2.24 0.29", "O 77 (In2Zn2) 3.53 -2.11 -2.61 -2.48 -2.73 0.32", "O 158 (InGaZn) 3.54 3.86 3.96 3.72 4.12 0.56", "Ga 55 (5 O) 3.59 8.6 6.2 6.2 6.5 0.20", "Ga 59 (4 O) 3.62 12.9 12.3 12.4 12.9 0.38", "O 113 (InGa2Zn) 3.65 3.25 3.43 3.25 3.55 0.76", "O 112 (In3) 3.93 5.60 5.65 5.26 5.93 0.44", "O 109 (InGaZn) 3.96 4.67 4.94 4.61 5.15 0.19", "O 155 (In3) 3.99 6.51 5.23 4.81 5.49 0.28"]}, "run_times": ["r²SCAN ground state, with core levels and field gradients, in VASP, 2 runs (174 to 175 atoms): 475 to 699 s each on 16 vCPUs (AMD EPYC, Intel Xeon).", "LAK ground state, with core levels and field gradients, in VASP (175 atoms): 731 s on 16 vCPUs (AMD EPYC).", "HSE06 ground state, with core levels and field gradients, in VASP (175 atoms): 3,565 s on 16 vCPUs (AMD EPYC)."]}